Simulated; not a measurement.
{"formula": "ThAgAsO", "space_group": "P4/nmm", "property": "effective masses", "method": {"name": "r²SCAN without spin–orbit coupling or phonons, as the bare bands' conductivity masses, averaged over each edge's carriers at 300 K", "program": "The DFT code and BoltzTraP2 26.3.1", "known_error": "We have no test on the bands of thorium, whose masses depend strongly on the functional."}, "notes": ["A carrier's mass is the harmonic mean over directions.", "The distance to the next band is the least at one k-point, among the states within 0.1 eV of the edge.", "In reality an actinide's 5f bands are much changed by spin–orbit coupling and by correlation, which are left out, so the figures for any edge that is made of them are only a rough guide.", "The remaining notes are on the crystal's structure and ground state.", "The ground state's two gaps alone don't show whether spin–orbit coupling has inverted the bands.", "r²SCAN puts Cu's and Ag's filled d levels too high, so such a compound's gap is typically 0.6 to 1.1 eV too narrow, and can close.", "With spin–orbit coupling a gap in r²SCAN is usually too narrow, unless the bands are inverted, so it needn't be nearer the real one than the gap without."], "structure": {"origin_choice": 2, "cell": {"a": 4.025, "c": 9.055}, "sites": [["Th", "2c", 0.25, 0.25, 0.3523], ["Ag", "2a", 0.75, 0.25, 0], ["As", "2c", 0.25, 0.25, 0.7941], ["O", "2b", 0.75, 0.25, 0.5]], "relaxed_in": "r²SCAN", "starting_structure": "a calculated one from the Open Quantum Materials Database"}, "values": {"electron_mass_mₑ": 0.23, "electron_masses_by_direction_mₑ": {"in the ab plane": 0.16, "along c": 1.1}, "electron_density_of_states_mass_mₑ": 0.29, "effective_density_of_conduction_states_at_300_K_per_cm3": 3.9e+18, "conduction_bottom_at": "Z", "distance_to_the_next_conduction_band_eV": 0.64, "hole_mass_mₑ": 0.23, "hole_masses_by_direction_mₑ": {"in the ab plane": 0.18, "along c": 0.57}, "hole_density_of_states_mass_mₑ": 0.51, "effective_density_of_valence_states_at_300_K_per_cm3": 9.1e+18, "valence_top_at": "Γ", "distance_to_the_next_valence_band_eV": 0.0}, "ground_state": {"method": "r²SCAN", "program": "dft", "energy_above_hull_meV_per_atom": 0, "magnetic_order": "none"}, "notes_on_the_results": {"notes": ["Two bands meet at the valence top, to within 5 meV."]}, "run_times": {"this_property": ["r²SCAN single point with band energies, 4 runs (8 atoms, 144 k-points): from 11 s (bands at 1 k-point) to 27 s (bands at 89 k-points) on 4 vCPUs (Intel Xeon), summing to 85 s.", "r²SCAN single point with band energies, 3 runs (8 atoms, 144 k-points): from 9 s (bands at 247 k-points) to 12 s (bands at 320 k-points) on 16 vCPUs (Intel Xeon), summing to 30 s.", "BoltzTraP2, band interpolation and Boltzmann transport (8 atoms, 3 bands, 428 irreducible k-points): 14 s on 4 vCPUs (AMD EPYC).", "Together these used 15 vCPU-minutes."]}}